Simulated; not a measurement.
{"material": "amorphous Zr₀.₆Y₀.₄O₁.₈ on 4H-SiC", "family": "amorphous insulators on GaN and silicon carbide", "design": {"channel": "4H-SiC", "host": "Zr", "guest": "Y", "share": 0.4, "nitrogen": 0}, "what": "one periodic stack of partly crystallised Zr₀.₆Y₀.₄O₁.₈ and 4H-SiC(0001), with two interfaces", "formula": "Y14Zr21C120H24O75Si120", "method": "Quenched from the melt with the learned potential PET-MAD, and partly relaxed in r²SCAN with the channel's inner planes held. The barriers use this stack's line-up, HSE06 edges for the channel, and dielectric-dependent PBE0 edges for the vibrating glass. The channel is two mirrored halves, whose backs are capped with hydrogen and face each other across a gap.", "check_against_measurements": {"summary": "Barriers for holes were compared with 18 photoemission values from three groups, mostly of simple oxides on GaN. A change of insulator within one group's values was 0.63 eV off, against 1.03 eV for predicting no change, but among the metal oxides alone it was hardly better than predicting no change. Barriers for electrons failed the same check (1.6 eV off, no better than no change), and oxynitrides, the interface's own dipole and the other properties are unchecked.", "properties": {"barrier for holes": {"bar": "missed, with an error in a change of 0.63 eV, where 0.5 was allowed and predicting no change gives 1.03", "least_change_taken_as_resolved": "0.65 eV"}}, "failed": {"barrier for electrons": "an error in a change of 1.63 eV, against a bar of 0.50 and 1.60 for predicting no change"}}, "known_limit": "Against 12 measured cases on GaN and SiC, ten of this method's conduction edges were within about 0.8 eV, as often high as low. MgO's was about 3 eV too low, and that of an oxide of Al and Ti 1.5 eV too high. So a change in the barrier for electrons between insulators was no better than predicting none.", "caveats": ["By our own rule, a cell is partly crystallised if its cations' strongest Bragg peak is over half a perfect crystal's. Glassy ones have 0.15 to 0.4 of it, and some lie between.", "The hybrid's gaps of these glasses can miss those of real films by about 2 eV either way. Silica's is 9.9 eV against a measured 8.9 (Afanas'ev and Stesmans, 2000), and MgO's barriers on GaN are 2.3 eV for holes and 0.1 for electrons, against a measured 1.2 and 2.8 (Supardan and colleagues, 2019)."], "quench_ps": 13.8, "partly_crystallised": true, "strongest_bragg_peak_of_the_cations": 0.633, "barriers_ev": {"electrons": 0.287, "holes": 2.267}, "r2scan_gap_at_one_k_point_ev": 2.586, "largest_force_left_ev_angstrom": 0.098, "structure_from_learned_potential": {"lattice_angstrom": [[9.228, 5.328, 0.0], [-9.228, 5.328, 0.0], [0.0, 0.0, 44.586]], "sites_fractional": [["Si", 0.0016, 0.5014, 0.6155], ["Si", 0.1666, 0.8341, 0.6158], ["Si", 0.0018, 0.0007, 0.6152], ["Si", 0.1677, 0.3324, 0.6153], ["Si", 0.3344, 0.6684, 0.6152], ["Si", 0.3373, 0.1708, 0.6147], ["Si", 0.5034, 0.5049, 0.6158], ["Si", 0.6681, 0.8356, 0.6137], ["Si", 0.4999, 0.0006, 0.6142], ["Si", 0.6704, 0.3389, 0.6152], ["Si", 0.8317, 0.6694, 0.6149], ["Si", 0.8305, 0.1662, 0.6171], ["C", 0.1679, 0.668, 0.6012], ["C", 0.3329, 0.0008, 0.6013], ["C", 0.1691, 0.1686, 0.6009], ["C", 0.3339, 0.5011, 0.6018], ["C", 0.4993, 0.8339, 0.6006], ["C", 0.5029, 0.3383, 0.601], ["C", 0.6662, 0.6681, 0.6002], ["C", 0.8349, 0.0031, 0.6011], ["C", 0.6668, 0.1682, 0.6013], ["C", 0.837, 0.5036, 0.601], ["C", 0.0014, 0.8341, 0.601], ["C", 0.9999, 0.3329, 0.6022], ["Si", 0.1666, 0.6668, 0.5585], ["Si", 0.3329, 0.0, 0.5584], ["Si", 0.167, 0.1672, 0.5584], ["Si", 0.3334, 0.5, 0.5586], ["Si", 0.4996, 0.8333, 0.5581], ["Si", 0.5006, 0.3346, 0.5585], ["Si", 0.6664, 0.6665, 0.5581], ["Si", 0.8337, 0.0009, 0.5586], ["Si", 0.6669, 0.1668, 0.5586], ["Si", 0.8342, 0.5006, 0.5585], ["Si", 0.0003, 0.8334, 0.5585], ["Si", 0.9996, 0.3328, 0.5589], ["C", 0.1667, 0.5, 0.5442], ["C", 0.3333, 0.8333, 0.5442], ["C", 0.1667, 1.0, 0.5442], ["C", 0.3333, 0.3333, 0.5442], ["C", 0.5, 0.6667, 0.5442], ["C", 0.5, 0.1667, 0.5442], ["C", 0.6667, 0.5, 0.5442], ["C", 0.8333, 0.8333, 0.5442], ["C", 0.6667, 1.0, 0.5442], ["C", 0.8333, 0.3333, 0.5442], ["C", 0.0, 0.6667, 0.5442], ["C", 0.0, 0.1667, 0.5442], ["Si", 0.1667, 0.5, 0.5017], ["Si", 0.3333, 0.8333, 0.5017], ["Si", 0.1667, 1.0, 0.5017], ["Si", 0.3333, 0.3333, 0.5017], ["Si", 0.5, 0.6667, 0.5017], ["Si", 0.5, 0.1667, 0.5017], ["Si", 0.6667, 0.5, 0.5017], ["Si", 0.8333, 0.8333, 0.5017], ["Si", 0.6667, 1.0, 0.5017], ["Si", 0.8333, 0.3333, 0.5017], ["Si", 0.0, 0.6667, 0.5017], ["Si", 0.0, 0.1667, 0.5017], ["C", 0.1667, 0.6667, 0.4875], ["C", 0.3333, 0.0, 0.4875], ["C", 0.1667, 0.1667, 0.4875], ["C", 0.3333, 0.5, 0.4875], ["C", 0.5, 0.8333, 0.4875], ["C", 0.5, 0.3333, 0.4875], ["C", 0.6667, 0.6667, 0.4875], ["C", 0.8333, 0.0, 0.4875], ["C", 0.6667, 0.1667, 0.4875], ["C", 0.8333, 0.5, 0.4875], ["C", 0.0, 0.8333, 0.4875], ["C", 0.0, 0.3333, 0.4875], ["Si", 0.1667, 0.6667, 0.4452], ["Si", 0.3333, 0.0, 0.4452], ["Si", 0.1667, 0.1667, 0.4452], ["Si", 0.3333, 0.5, 0.4452], ["Si", 0.5, 0.8333, 0.4452], ["Si", 0.5, 0.3333, 0.4452], ["Si", 0.6667, 0.6667, 0.4452], ["Si", 0.8333, 0.0, 0.4452], ["Si", 0.6667, 0.1667, 0.4452], ["Si", 0.8333, 0.5, 0.4452], ["Si", 0.0, 0.8333, 0.4452], ["Si", 0.0, 0.3333, 0.4452], ["C", 1.0, 0.5, 0.4312], ["C", 0.1667, 0.8333, 0.4312], ["C", 0.0, 0.0, 0.4312], ["C", 0.1667, 0.3333, 0.4312], ["C", 0.3333, 0.6667, 0.4312], ["C", 0.3333, 0.1667, 0.4312], ["C", 0.5, 0.5, 0.4312], ["C", 0.6667, 0.8333, 0.4312], ["C", 0.5, 1.0, 0.4312], ["C", 0.6667, 0.3333, 0.4312], ["C", 0.8333, 0.6667, 0.4312], ["C", 0.8333, 0.1667, 0.4312], ["Si", 1.0, 0.5, 0.3888], ["Si", 0.1667, 0.8333, 0.3888], ["Si", 0.0, 0.0, 0.3888], ["Si", 0.1667, 0.3333, 0.3888], ["Si", 0.3333, 0.6667, 0.3888], ["Si", 0.3333, 0.1667, 0.3888], ["Si", 0.5, 0.5, 0.3888], ["Si", 0.6667, 0.8333, 0.3888], ["Si", 0.5, 1.0, 0.3888], ["Si", 0.6667, 0.3333, 0.3888], ["Si", 0.8333, 0.6667, 0.3888], ["Si", 0.8333, 0.1667, 0.3888], ["C", 0.1667, 0.6667, 0.3746], ["C", 0.3333, 0.0, 0.3746], ["C", 0.1667, 0.1667, 0.3746], ["C", 0.3333, 0.5, 0.3746], ["C", 0.5, 0.8333, 0.3746], ["C", 0.5, 0.3333, 0.3746], ["C", 0.6667, 0.6667, 0.3746], ["C", 0.8333, 0.0, 0.3746], ["C", 0.6667, 0.1667, 0.3746], ["C", 0.8333, 0.5, 0.3746], ["C", 0.0, 0.8333, 0.3746], ["C", 0.0, 0.3333, 0.3746], ["H", 0.1667, 0.6667, 0.3506], ["H", 0.3333, 0.0, 0.3506], ["H", 0.1667, 0.1667, 0.3506], ["H", 0.3333, 0.5, 0.3506], ["H", 0.5, 0.8333, 0.3506], ["H", 0.5, 0.3333, 0.3506], ["H", 0.6667, 0.6667, 0.3506], ["H", 0.8333, 0.0, 0.3506], ["H", 0.6667, 0.1667, 0.3506], ["H", 0.8333, 0.5, 0.3506], ["H", 0.0, 0.8333, 0.3506], ["H", 0.0, 0.3333, 0.3506], ["Si", 0.9984, 0.5013, 0.0008], ["Si", 0.1623, 0.8302, 0.0006], ["Si", 0.9995, 0.0017, 0.9983], ["Si", 0.1711, 0.3354, 0.9999], ["Si", 0.3322, 0.6679, 0.9999], ["Si", 0.3316, 0.1672, 0.9997], ["Si", 0.5002, 0.5039, 0.999], ["Si", 0.6652, 0.8387, 0.9977], ["Si", 0.5017, 0.0081, 0.0005], ["Si", 0.6647, 0.3369, 0.0018], ["Si", 0.8314, 0.6675, 0.9998], ["Si", 0.8336, 0.1719, 0.9992], ["C", 0.1658, 0.6667, 0.0143], ["C", 0.331, 0.0, 0.0136], ["C", 0.1652, 0.1658, 0.0137], ["C", 0.3344, 0.5036, 0.0142], ["C", 0.4995, 0.8373, 0.0131], ["C", 0.4968, 0.3347, 0.0141], ["C", 0.6666, 0.6723, 0.0127], ["C", 0.8331, 0.0032, 0.0123], ["C", 0.6684, 0.1707, 0.0146], ["C", 0.8328, 0.5024, 0.0147], ["C", 0.9982, 0.8355, 0.0137], ["C", 0.0012, 0.335, 0.0134], ["Si", 0.1667, 0.6665, 0.0567], ["Si", 0.3329, 0.0, 0.0564], ["Si", 0.1663, 0.1662, 0.0562], ["Si", 0.3337, 0.5007, 0.0563], ["Si", 0.5002, 0.8338, 0.0561], ["Si", 0.4989, 0.3335, 0.0564], ["Si", 0.6666, 0.6681, 0.0558], ["Si", 0.8334, 0.0003, 0.0557], ["Si", 0.6672, 0.1672, 0.0568], ["Si", 0.8333, 0.5006, 0.0568], ["Si", 0.9996, 0.8341, 0.0562], ["Si", 0.0001, 0.3334, 0.0562], ["C", 0.1667, 0.5, 0.0705], ["C", 0.3333, 0.8333, 0.0705], ["C", 0.1667, 1.0, 0.0705], ["C", 0.3333, 0.3333, 0.0705], ["C", 0.5, 0.6667, 0.0705], ["C", 0.5, 0.1667, 0.0705], ["C", 0.6667, 0.5, 0.0705], ["C", 0.8333, 0.8333, 0.0705], ["C", 0.6667, 1.0, 0.0705], ["C", 0.8333, 0.3333, 0.0705], ["C", 0.0, 0.6667, 0.0705], ["C", 0.0, 0.1667, 0.0705], ["Si", 0.1667, 0.5, 0.1129], ["Si", 0.3333, 0.8333, 0.1129], ["Si", 0.1667, 1.0, 0.1129], ["Si", 0.3333, 0.3333, 0.1129], ["Si", 0.5, 0.6667, 0.1129], ["Si", 0.5, 0.1667, 0.1129], ["Si", 0.6667, 0.5, 0.1129], ["Si", 0.8333, 0.8333, 0.1129], ["Si", 0.6667, 1.0, 0.1129], ["Si", 0.8333, 0.3333, 0.1129], ["Si", 0.0, 0.6667, 0.1129], ["Si", 0.0, 0.1667, 0.1129], ["C", 0.1667, 0.6667, 0.1271], ["C", 0.3333, 0.0, 0.1271], ["C", 0.1667, 0.1667, 0.1271], ["C", 0.3333, 0.5, 0.1271], ["C", 0.5, 0.8333, 0.1271], ["C", 0.5, 0.3333, 0.1271], ["C", 0.6667, 0.6667, 0.1271], ["C", 0.8333, 0.0, 0.1271], ["C", 0.6667, 0.1667, 0.1271], ["C", 0.8333, 0.5, 0.1271], ["C", 0.0, 0.8333, 0.1271], ["C", 0.0, 0.3333, 0.1271], ["Si", 0.1667, 0.6667, 0.1694], ["Si", 0.3333, 0.0, 0.1694], ["Si", 0.1667, 0.1667, 0.1694], ["Si", 0.3333, 0.5, 0.1694], ["Si", 0.5, 0.8333, 0.1694], ["Si", 0.5, 0.3333, 0.1694], ["Si", 0.6667, 0.6667, 0.1694], ["Si", 0.8333, 0.0, 0.1694], ["Si", 0.6667, 0.1667, 0.1694], ["Si", 0.8333, 0.5, 0.1694], ["Si", 0.0, 0.8333, 0.1694], ["Si", 0.0, 0.3333, 0.1694], ["C", 1.0, 0.5, 0.1834], ["C", 0.1667, 0.8333, 0.1834], ["C", 0.0, 0.0, 0.1834], ["C", 0.1667, 0.3333, 0.1834], ["C", 0.3333, 0.6667, 0.1834], ["C", 0.3333, 0.1667, 0.1834], ["C", 0.5, 0.5, 0.1834], ["C", 0.6667, 0.8333, 0.1834], ["C", 0.5, 1.0, 0.1834], ["C", 0.6667, 0.3333, 0.1834], ["C", 0.8333, 0.6667, 0.1834], ["C", 0.8333, 0.1667, 0.1834], ["Si", 1.0, 0.5, 0.2259], ["Si", 0.1667, 0.8333, 0.2259], ["Si", 0.0, 0.0, 0.2259], ["Si", 0.1667, 0.3333, 0.2259], ["Si", 0.3333, 0.6667, 0.2259], ["Si", 0.3333, 0.1667, 0.2259], ["Si", 0.5, 0.5, 0.2259], ["Si", 0.6667, 0.8333, 0.2259], ["Si", 0.5, 1.0, 0.2259], ["Si", 0.6667, 0.3333, 0.2259], ["Si", 0.8333, 0.6667, 0.2259], ["Si", 0.8333, 0.1667, 0.2259], ["C", 0.1667, 0.6667, 0.24], ["C", 0.3333, 0.0, 0.24], ["C", 0.1667, 0.1667, 0.24], ["C", 0.3333, 0.5, 0.24], ["C", 0.5, 0.8333, 0.24], ["C", 0.5, 0.3333, 0.24], ["C", 0.6667, 0.6667, 0.24], ["C", 0.8333, 0.0, 0.24], ["C", 0.6667, 0.1667, 0.24], ["C", 0.8333, 0.5, 0.24], ["C", 0.0, 0.8333, 0.24], ["C", 0.0, 0.3333, 0.24], ["H", 0.1667, 0.6667, 0.264], ["H", 0.3333, 0.0, 0.264], ["H", 0.1667, 0.1667, 0.264], ["H", 0.3333, 0.5, 0.264], ["H", 0.5, 0.8333, 0.264], ["H", 0.5, 0.3333, 0.264], ["H", 0.6667, 0.6667, 0.264], ["H", 0.8333, 0.0, 0.264], ["H", 0.6667, 0.1667, 0.264], ["H", 0.8333, 0.5, 0.264], ["H", 0.0, 0.8333, 0.264], ["H", 0.0, 0.3333, 0.264], ["Zr", 0.1917, 0.9823, 0.9332], ["O", 0.0705, 0.0668, 0.8446], ["O", 0.6783, 0.3464, 0.6513], ["O", 0.6851, 0.6428, 0.7162], ["Zr", 0.6852, 0.228, 0.9323], ["O", 0.5017, 0.5142, 0.6535], ["O", 0.0428, 0.6782, 0.8002], ["O", 0.694, 0.188, 0.8623], ["Zr", 0.9558, 0.6293, 0.9327], ["Zr", 0.3409, 0.8476, 0.6824], ["Zr", 0.6999, 0.4047, 0.8705], ["O", 0.5391, 0.2742, 0.8347], ["O", 0.888, 0.2505, 0.7862], ["Y", 0.1173, 0.4314, 0.9308], ["Y", 0.3051, 0.923, 0.8067], ["O", 0.3319, 0.929, 0.9127], ["O", 0.7212, 0.1573, 0.7256], ["O", 0.3259, 0.3362, 0.8475], ["Zr", 0.1661, 0.4918, 0.6818], ["O", 0.2307, 0.3721, 0.7928], ["O", 0.408, 0.0115, 0.7108], ["O", 0.6603, 0.8595, 0.96], ["O", 0.245, 0.6105, 0.8466], ["O", 0.5744, 0.7718, 0.8457], ["Y", 0.3168, 0.5149, 0.7539], ["O", 0.5356, 0.2322, 0.906], ["O", 0.0114, 0.8215, 0.9117], ["O", 0.8371, 0.4238, 0.8287], ["O", 0.2778, 0.4249, 0.901], ["O", 0.8302, 0.1779, 0.9615], ["O", 0.6599, 0.3331, 0.9653], ["O", 0.9911, 0.2115, 0.9096], ["Zr", 0.6436, 0.9701, 0.867], ["O", 0.8228, 0.1654, 0.6543], ["O", 0.7244, 0.3726, 0.7734], ["O", 0.2521, 0.8565, 0.7603], ["O", 0.4918, 0.9933, 0.6516], ["O", 0.5012, 0.5026, 0.9631], ["O", 0.9994, 0.5057, 0.9637], ["Zr", 0.885, 0.3316, 0.7444], ["Zr", 0.3732, 0.3245, 0.6831], ["Y", 0.0755, 0.4683, 0.8138], ["Y", 0.5507, 0.9427, 0.748], ["O", 0.8748, 0.5028, 0.723], ["O", 0.8331, 0.6623, 0.7646], ["O", 0.3507, 0.1848, 0.6513], ["Zr", 0.6356, 0.7697, 0.8046], ["O", 0.7428, 0.0251, 0.8251], ["O", 0.7985, 0.9169, 0.7048], ["O", 0.3324, 0.6693, 0.653], ["Zr", 0.852, 0.024, 0.9302], ["O", 0.0287, 0.3377, 0.7109], ["O", 0.822, 0.4254, 0.9108], ["Y", 0.9622, 0.0907, 0.8038], ["O", 0.147, 0.8173, 0.9636], ["O", 0.7369, 0.9093, 0.7684], ["O", 0.458, 0.7192, 0.7762], ["Zr", 0.2592, 0.7579, 0.8757], ["O", 0.0204, 0.2849, 0.8419], ["Y", 0.9511, 0.8533, 0.8644], ["Zr", 0.5857, 0.7069, 0.685], ["O", 0.0326, 0.824, 0.7221], ["O", 0.66, 0.0309, 0.9149], ["O", 0.1718, 0.6659, 0.7046], ["O", 0.4482, 0.7621, 0.896], ["O", 0.8277, 0.6175, 0.8577], ["O", 0.2031, 0.1845, 0.7069], ["Zr", 0.8212, 0.5985, 0.8102], ["O", 0.6597, 0.8302, 0.65], ["O", 0.5365, 0.3223, 0.7072], ["O", 0.8115, 0.9297, 0.8897], ["O", 0.1703, 0.8256, 0.6534], ["O", 0.9971, 0.0009, 0.9604], ["Zr", 0.1285, 0.2398, 0.8708], ["O", 0.0159, 0.5087, 0.6532], ["O", 0.5335, 0.0464, 0.7899], ["O", 0.5934, 0.5554, 0.8124], ["Y", 0.6233, 0.1809, 0.6825], ["O", 0.0085, 0.006, 0.6511], ["Zr", 0.7024, 0.2042, 0.8143], ["O", 0.5111, 0.0258, 0.9634], ["Y", 0.9648, 0.6639, 0.6818], ["O", 0.181, 0.8778, 0.8543], ["O", 0.0275, 0.0209, 0.7607], ["O", 0.57, 0.4779, 0.8885], ["Y", 0.3835, 0.1079, 0.8694], ["O", 0.442, 0.9419, 0.8523], ["Y", 0.4416, 0.5621, 0.8668], ["Zr", 0.4695, 0.8492, 0.9368], ["O", 0.8481, 0.814, 0.8163], ["O", 0.8374, 0.6575, 0.9635], ["Y", 0.4167, 0.354, 0.9277], ["O", 0.4885, 0.805, 0.7059], ["O", 0.1853, 0.3376, 0.9639], ["O", 0.8233, 0.6718, 0.6511], ["O", 0.3223, 0.1555, 0.9624], ["Y", 0.2318, 0.0491, 0.7405], ["Zr", 0.8563, 0.8511, 0.7406], ["Zr", 0.6566, 0.4647, 0.7407], ["O", 0.4672, 0.421, 0.7606], ["Y", 0.9676, 0.1189, 0.684], ["O", 0.3345, 0.6767, 0.9626], ["Zr", 0.3977, 0.3317, 0.8046], ["Zr", 0.0559, 0.6826, 0.7533], ["O", 0.1231, 0.6256, 0.9085], ["O", 0.1713, 0.3346, 0.6535], ["O", 0.2302, 0.134, 0.9009], ["O", 0.3047, 0.1213, 0.791], ["O", 0.3542, 0.5057, 0.7026], ["O", 0.0956, 0.514, 0.7616]]}, "structure_after_r2scan": {"lattice_angstrom": [[9.228, 5.328, 0.0], [-9.228, 5.328, 0.0], [0.0, 0.0, 44.586]], "sites_fractional": [["Si", 0.0014, 0.4998, 0.6152], ["Si", 0.1663, 0.8326, 0.6156], ["Si", 0.0016, 0.9995, 0.615], ["Si", 0.1672, 0.3309, 0.615], ["Si", 0.3338, 0.6667, 0.615], ["Si", 0.3365, 0.1692, 0.6144], ["Si", 0.5027, 0.5029, 0.6155], ["Si", 0.6675, 0.834, 0.6136], ["Si", 0.4994, 0.9991, 0.614], ["Si", 0.6698, 0.3368, 0.6151], ["Si", 0.8313, 0.6682, 0.6148], ["Si", 0.8306, 0.1644, 0.6169], ["C", 0.1676, 0.6668, 0.6011], ["C", 0.3326, 0.9997, 0.6012], ["C", 0.1686, 0.1672, 0.6007], ["C", 0.3336, 0.4998, 0.6016], ["C", 0.4991, 0.8329, 0.6005], ["C", 0.5027, 0.3367, 0.6009], ["C", 0.6659, 0.6669, 0.6002], ["C", 0.8344, 0.0013, 0.601], ["C", 0.6665, 0.1666, 0.6013], ["C", 0.8363, 0.5022, 0.601], ["C", 0.001, 0.8329, 0.601], ["C", 0.9995, 0.3316, 0.602], ["Si", 0.1666, 0.6667, 0.5585], ["Si", 0.3328, 0.9997, 0.5584], ["Si", 0.167, 0.1669, 0.5584], ["Si", 0.3334, 0.4998, 0.5586], ["Si", 0.4995, 0.833, 0.5581], ["Si", 0.5006, 0.3343, 0.5585], ["Si", 0.6664, 0.6662, 0.5581], ["Si", 0.8336, 0.0005, 0.5586], ["Si", 0.6668, 0.1665, 0.5586], ["Si", 0.8341, 0.5005, 0.5585], ["Si", 0.0003, 0.8331, 0.5586], ["Si", 0.9995, 0.3325, 0.5588], ["C", 0.1667, 0.5, 0.5442], ["C", 0.3333, 0.8333, 0.5442], ["C", 0.1667, 1.0, 0.5442], ["C", 0.3333, 0.3333, 0.5442], ["C", 0.5, 0.6667, 0.5442], ["C", 0.5, 0.1667, 0.5442], ["C", 0.6667, 0.5, 0.5442], ["C", 0.8333, 0.8333, 0.5442], ["C", 0.6667, 1.0, 0.5442], ["C", 0.8333, 0.3333, 0.5442], ["C", 0.0, 0.6667, 0.5442], ["C", 0.0, 0.1667, 0.5442], ["Si", 0.1667, 0.5, 0.5017], ["Si", 0.3333, 0.8333, 0.5017], ["Si", 0.1667, 1.0, 0.5017], ["Si", 0.3333, 0.3333, 0.5017], ["Si", 0.5, 0.6667, 0.5017], ["Si", 0.5, 0.1667, 0.5017], ["Si", 0.6667, 0.5, 0.5017], ["Si", 0.8333, 0.8333, 0.5017], ["Si", 0.6667, 1.0, 0.5017], ["Si", 0.8333, 0.3333, 0.5017], ["Si", 0.0, 0.6667, 0.5017], ["Si", 0.0, 0.1667, 0.5017], ["C", 0.1667, 0.6667, 0.4875], ["C", 0.3333, 0.0, 0.4875], ["C", 0.1667, 0.1667, 0.4875], ["C", 0.3333, 0.5, 0.4875], ["C", 0.5, 0.8333, 0.4875], ["C", 0.5, 0.3333, 0.4875], ["C", 0.6667, 0.6667, 0.4875], ["C", 0.8333, 0.0, 0.4875], ["C", 0.6667, 0.1667, 0.4875], ["C", 0.8333, 0.5, 0.4875], ["C", 0.0, 0.8333, 0.4875], ["C", 0.0, 0.3333, 0.4875], ["Si", 0.1667, 0.6667, 0.4452], ["Si", 0.3333, 0.0, 0.4452], ["Si", 0.1667, 0.1667, 0.4452], ["Si", 0.3333, 0.5, 0.4452], ["Si", 0.5, 0.8333, 0.4452], ["Si", 0.5, 0.3333, 0.4452], ["Si", 0.6667, 0.6667, 0.4452], ["Si", 0.8333, 0.0, 0.4452], ["Si", 0.6667, 0.1667, 0.4452], ["Si", 0.8333, 0.5, 0.4452], ["Si", 0.0, 0.8333, 0.4452], ["Si", 0.0, 0.3333, 0.4452], ["C", 1.0, 0.5, 0.4312], ["C", 0.1667, 0.8333, 0.4312], ["C", 0.0, 0.0, 0.4312], ["C", 0.1667, 0.3333, 0.4312], ["C", 0.3333, 0.6667, 0.4312], ["C", 0.3333, 0.1667, 0.4312], ["C", 0.5, 0.5, 0.4312], ["C", 0.6667, 0.8333, 0.4312], ["C", 0.5, 1.0, 0.4312], ["C", 0.6667, 0.3333, 0.4312], ["C", 0.8333, 0.6667, 0.4312], ["C", 0.8333, 0.1667, 0.4312], ["Si", 1.0, 0.5, 0.3888], ["Si", 0.1667, 0.8333, 0.3888], ["Si", 0.0, 0.0, 0.3888], ["Si", 0.1667, 0.3333, 0.3888], ["Si", 0.3333, 0.6667, 0.3888], ["Si", 0.3333, 0.1667, 0.3888], ["Si", 0.5, 0.5, 0.3888], ["Si", 0.6667, 0.8333, 0.3888], ["Si", 0.5, 1.0, 0.3888], ["Si", 0.6667, 0.3333, 0.3888], ["Si", 0.8333, 0.6667, 0.3888], ["Si", 0.8333, 0.1667, 0.3888], ["C", 0.1667, 0.6667, 0.3746], ["C", 0.3333, 0.0, 0.3746], ["C", 0.1667, 0.1667, 0.3746], ["C", 0.3333, 0.5, 0.3746], ["C", 0.5, 0.8333, 0.3746], ["C", 0.5, 0.3333, 0.3746], ["C", 0.6667, 0.6667, 0.3746], ["C", 0.8333, 0.0, 0.3746], ["C", 0.6667, 0.1667, 0.3746], ["C", 0.8333, 0.5, 0.3746], ["C", 0.0, 0.8333, 0.3746], ["C", 0.0, 0.3333, 0.3746], ["H", 0.1667, 0.6667, 0.3506], ["H", 0.3333, 0.0, 0.3506], ["H", 0.1667, 0.1667, 0.3506], ["H", 0.3333, 0.5, 0.3506], ["H", 0.5, 0.8333, 0.3506], ["H", 0.5, 0.3333, 0.3506], ["H", 0.6667, 0.6667, 0.3506], ["H", 0.8333, 0.0, 0.3506], ["H", 0.6667, 0.1667, 0.3506], ["H", 0.8333, 0.5, 0.3506], ["H", 0.0, 0.8333, 0.3506], ["H", 0.0, 0.3333, 0.3506], ["Si", 0.9984, 0.4985, 0.0008], ["Si", 0.1617, 0.8271, 0.0006], ["Si", 0.9992, 0.9988, 0.9983], ["Si", 0.1703, 0.3332, 0.9997], ["Si", 0.3319, 0.6655, 0.0001], ["Si", 0.3305, 0.1638, 0.9995], ["Si", 0.4991, 0.5002, 0.9986], ["Si", 0.6644, 0.8349, 0.9979], ["Si", 0.501, 0.0046, 0.0005], ["Si", 0.6642, 0.3338, 0.0015], ["Si", 0.8311, 0.6643, 0.9997], ["Si", 0.834, 0.169, 0.9989], ["C", 0.1654, 0.6643, 0.0144], ["C", 0.3307, 0.9974, 0.0135], ["C", 0.1649, 0.164, 0.0135], ["C", 0.334, 0.501, 0.014], ["C", 0.4994, 0.8349, 0.0133], ["C", 0.4964, 0.3317, 0.0138], ["C", 0.6658, 0.6687, 0.0126], ["C", 0.8329, 0.0005, 0.0121], ["C", 0.6682, 0.168, 0.0143], ["C", 0.8322, 0.4994, 0.0146], ["C", 0.9978, 0.8328, 0.0136], ["C", 0.0008, 0.3324, 0.0134], ["Si", 0.1665, 0.666, 0.0566], ["Si", 0.3327, 0.9995, 0.0563], ["Si", 0.1662, 0.1658, 0.0561], ["Si", 0.3336, 0.5002, 0.0562], ["Si", 0.5001, 0.8334, 0.0561], ["Si", 0.4987, 0.3329, 0.0562], ["Si", 0.6664, 0.6673, 0.0557], ["Si", 0.8333, 0.9999, 0.0557], ["Si", 0.6672, 0.1668, 0.0566], ["Si", 0.8331, 0.4999, 0.0566], ["Si", 0.9994, 0.8335, 0.0562], ["Si", 1.0, 0.3329, 0.0561], ["C", 0.1667, 0.5, 0.0705], ["C", 0.3333, 0.8333, 0.0705], ["C", 0.1667, 1.0, 0.0705], ["C", 0.3333, 0.3333, 0.0705], ["C", 0.5, 0.6667, 0.0705], ["C", 0.5, 0.1667, 0.0705], ["C", 0.6667, 0.5, 0.0705], ["C", 0.8333, 0.8333, 0.0705], ["C", 0.6667, 1.0, 0.0705], ["C", 0.8333, 0.3333, 0.0705], ["C", 0.0, 0.6667, 0.0705], ["C", 0.0, 0.1667, 0.0705], ["Si", 0.1667, 0.5, 0.1129], ["Si", 0.3333, 0.8333, 0.1129], ["Si", 0.1667, 1.0, 0.1129], ["Si", 0.3333, 0.3333, 0.1129], ["Si", 0.5, 0.6667, 0.1129], ["Si", 0.5, 0.1667, 0.1129], ["Si", 0.6667, 0.5, 0.1129], ["Si", 0.8333, 0.8333, 0.1129], ["Si", 0.6667, 1.0, 0.1129], ["Si", 0.8333, 0.3333, 0.1129], ["Si", 0.0, 0.6667, 0.1129], ["Si", 0.0, 0.1667, 0.1129], ["C", 0.1667, 0.6667, 0.1271], ["C", 0.3333, 0.0, 0.1271], ["C", 0.1667, 0.1667, 0.1271], ["C", 0.3333, 0.5, 0.1271], ["C", 0.5, 0.8333, 0.1271], ["C", 0.5, 0.3333, 0.1271], ["C", 0.6667, 0.6667, 0.1271], ["C", 0.8333, 0.0, 0.1271], ["C", 0.6667, 0.1667, 0.1271], ["C", 0.8333, 0.5, 0.1271], ["C", 0.0, 0.8333, 0.1271], ["C", 0.0, 0.3333, 0.1271], ["Si", 0.1667, 0.6667, 0.1694], ["Si", 0.3333, 0.0, 0.1694], ["Si", 0.1667, 0.1667, 0.1694], ["Si", 0.3333, 0.5, 0.1694], ["Si", 0.5, 0.8333, 0.1694], ["Si", 0.5, 0.3333, 0.1694], ["Si", 0.6667, 0.6667, 0.1694], ["Si", 0.8333, 0.0, 0.1694], ["Si", 0.6667, 0.1667, 0.1694], ["Si", 0.8333, 0.5, 0.1694], ["Si", 0.0, 0.8333, 0.1694], ["Si", 0.0, 0.3333, 0.1694], ["C", 1.0, 0.5, 0.1834], ["C", 0.1667, 0.8333, 0.1834], ["C", 0.0, 0.0, 0.1834], ["C", 0.1667, 0.3333, 0.1834], ["C", 0.3333, 0.6667, 0.1834], ["C", 0.3333, 0.1667, 0.1834], ["C", 0.5, 0.5, 0.1834], ["C", 0.6667, 0.8333, 0.1834], ["C", 0.5, 1.0, 0.1834], ["C", 0.6667, 0.3333, 0.1834], ["C", 0.8333, 0.6667, 0.1834], ["C", 0.8333, 0.1667, 0.1834], ["Si", 1.0, 0.5, 0.2259], ["Si", 0.1667, 0.8333, 0.2259], ["Si", 0.0, 0.0, 0.2259], ["Si", 0.1667, 0.3333, 0.2259], ["Si", 0.3333, 0.6667, 0.2259], ["Si", 0.3333, 0.1667, 0.2259], ["Si", 0.5, 0.5, 0.2259], ["Si", 0.6667, 0.8333, 0.2259], ["Si", 0.5, 1.0, 0.2259], ["Si", 0.6667, 0.3333, 0.2259], ["Si", 0.8333, 0.6667, 0.2259], ["Si", 0.8333, 0.1667, 0.2259], ["C", 0.1667, 0.6667, 0.24], ["C", 0.3333, 0.0, 0.24], ["C", 0.1667, 0.1667, 0.24], ["C", 0.3333, 0.5, 0.24], ["C", 0.5, 0.8333, 0.24], ["C", 0.5, 0.3333, 0.24], ["C", 0.6667, 0.6667, 0.24], ["C", 0.8333, 0.0, 0.24], ["C", 0.6667, 0.1667, 0.24], ["C", 0.8333, 0.5, 0.24], ["C", 0.0, 0.8333, 0.24], ["C", 0.0, 0.3333, 0.24], ["H", 0.1667, 0.6667, 0.264], ["H", 0.3333, 0.0, 0.264], ["H", 0.1667, 0.1667, 0.264], ["H", 0.3333, 0.5, 0.264], ["H", 0.5, 0.8333, 0.264], ["H", 0.5, 0.3333, 0.264], ["H", 0.6667, 0.6667, 0.264], ["H", 0.8333, 0.0, 0.264], ["H", 0.6667, 0.1667, 0.264], ["H", 0.8333, 0.5, 0.264], ["H", 0.0, 0.8333, 0.264], ["H", 0.0, 0.3333, 0.264], ["Zr", 0.1882, 0.9735, 0.9333], ["O", 0.0649, 0.0505, 0.8445], ["O", 0.6776, 0.3417, 0.6512], ["O", 0.6749, 0.6329, 0.7177], ["Zr", 0.681, 0.2163, 0.933], ["O", 0.5018, 0.5102, 0.6533], ["O", 0.038, 0.6592, 0.7995], ["O", 0.6858, 0.1701, 0.8627], ["Zr", 0.9523, 0.6192, 0.933], ["Zr", 0.3408, 0.8432, 0.682], ["Zr", 0.6959, 0.3914, 0.8706], ["O", 0.5353, 0.2614, 0.8355], ["O", 0.8856, 0.2372, 0.786], ["Y", 0.0999, 0.4096, 0.9301], ["Y", 0.3047, 0.9104, 0.8066], ["O", 0.3294, 0.9192, 0.9124], ["O", 0.7241, 0.1472, 0.7253], ["O", 0.3216, 0.3283, 0.8468], ["Zr", 0.1651, 0.4859, 0.6813], ["O", 0.2304, 0.3623, 0.7926], ["O", 0.4093, 0.0055, 0.7109], ["O", 0.6596, 0.8532, 0.9603], ["O", 0.2412, 0.598, 0.8464], ["O", 0.5709, 0.7554, 0.8451], ["Y", 0.3177, 0.5017, 0.7533], ["O", 0.5344, 0.2232, 0.9062], ["O", 0.0092, 0.8111, 0.9115], ["O", 0.8347, 0.4068, 0.8294], ["O", 0.2693, 0.4108, 0.901], ["O", 0.8325, 0.1739, 0.961], ["O", 0.6602, 0.3289, 0.9648], ["O", 0.9851, 0.1911, 0.9086], ["Zr", 0.6389, 0.9532, 0.8673], ["O", 0.8234, 0.1611, 0.654], ["O", 0.73, 0.3701, 0.7739], ["O", 0.2502, 0.8462, 0.7604], ["O", 0.4911, 0.9909, 0.6515], ["O", 0.4991, 0.4967, 0.9627], ["O", 0.9983, 0.4992, 0.9637], ["Zr", 0.8854, 0.3229, 0.7442], ["Zr", 0.3752, 0.3197, 0.683], ["Y", 0.0745, 0.4534, 0.8132], ["Y", 0.5545, 0.9334, 0.7478], ["O", 0.872, 0.4913, 0.7223], ["O", 0.8338, 0.6528, 0.764], ["O", 0.3489, 0.1816, 0.651], ["Zr", 0.6353, 0.7552, 0.8041], ["O", 0.7407, 0.0116, 0.8255], ["O", 0.7999, 0.9057, 0.7044], ["O", 0.3308, 0.6656, 0.6528], ["Zr", 0.8455, 0.0067, 0.9304], ["O", 0.0271, 0.3302, 0.7101], ["O", 0.8212, 0.4129, 0.9107], ["Y", 0.9586, 0.0752, 0.8035], ["O", 0.1464, 0.8118, 0.9636], ["O", 0.7392, 0.9002, 0.7686], ["O", 0.4604, 0.7067, 0.7753], ["Zr", 0.2538, 0.7434, 0.8757], ["O", 0.018, 0.2704, 0.8416], ["Y", 0.9455, 0.8363, 0.8639], ["Zr", 0.587, 0.7018, 0.6845], ["O", 0.0325, 0.8154, 0.7219], ["O", 0.6576, 0.0195, 0.9148], ["O", 0.1703, 0.6607, 0.7041], ["O", 0.4458, 0.7523, 0.8958], ["O", 0.8225, 0.6016, 0.8566], ["O", 0.2053, 0.179, 0.7068], ["Zr", 0.8184, 0.5792, 0.8092], ["O", 0.6583, 0.8274, 0.65], ["O", 0.5405, 0.3169, 0.7065], ["O", 0.8028, 0.9094, 0.8901], ["O", 0.1696, 0.8223, 0.6532], ["O", 0.9964, 0.9943, 0.9603], ["Zr", 0.1259, 0.2248, 0.8706], ["O", 0.0154, 0.5055, 0.6528], ["O", 0.534, 0.0367, 0.7896], ["O", 0.593, 0.5403, 0.8096], ["Y", 0.6273, 0.1767, 0.6822], ["O", 0.0081, 0.0041, 0.6508], ["Zr", 0.7016, 0.1891, 0.815], ["O", 0.511, 0.0205, 0.9632], ["Y", 0.9643, 0.6574, 0.6812], ["O", 0.1777, 0.8626, 0.8538], ["O", 0.0278, 0.0128, 0.7602], ["O", 0.5664, 0.4673, 0.8883], ["Y", 0.3847, 0.0916, 0.8703], ["O", 0.4387, 0.9259, 0.8518], ["Y", 0.4351, 0.5498, 0.8675], ["Zr", 0.4657, 0.8418, 0.9367], ["O", 0.8458, 0.7985, 0.8155], ["O", 0.8369, 0.6538, 0.9632], ["Y", 0.4131, 0.3456, 0.9279], ["O", 0.4894, 0.7998, 0.7052], ["O", 0.1812, 0.3331, 0.9636], ["O", 0.8231, 0.6699, 0.6512], ["O", 0.3199, 0.149, 0.9621], ["Y", 0.2329, 0.0428, 0.7406], ["Zr", 0.8569, 0.8405, 0.7405], ["Zr", 0.6554, 0.4556, 0.7407], ["O", 0.4586, 0.3964, 0.7596], ["Y", 0.9658, 0.1124, 0.6841], ["O", 0.3354, 0.6758, 0.963], ["Zr", 0.396, 0.3191, 0.8046], ["Zr", 0.0559, 0.6722, 0.7527], ["O", 0.1194, 0.6132, 0.9087], ["O", 0.1703, 0.3315, 0.653], ["O", 0.2308, 0.1237, 0.9004], ["O", 0.3026, 0.1083, 0.7915], ["O", 0.3521, 0.4984, 0.702], ["O", 0.0963, 0.5029, 0.7608]]}, "definitions": "The barrier for holes is the channel's valence edge less the insulator's, and that for electrons is the insulator's conduction edge less the channel's. By our own rule, the glass's valence edge passes over one filled level for every 20 anions, which in oxides usually puts it 0.2 to 0.7 eV under the highest, and with nitrogen can put it further. Its conduction edge passes over up to as many empty levels that are spread over fewer than ten atoms.", "run_times": ["r²SCAN and HSE06 on the channel's crystal (8 atoms): 8 s on 16 vCPUs (Intel Xeon).", "melt, quench and vibrations of the glass with PET-MAD, 6 runs (98 atoms): 1,517 to 1,562 s each on 4 vCPUs (AMD EPYC).", "r²SCAN relaxation of the glass in the DFT code, 6 runs (98 atoms): 111 to 409 s each on 16 vCPUs (AMD EPYC).", "levels of the glass in the DFT code, once with HSE06 and twice with dielectric-dependent PBE0, 6 runs (98 atoms): 197 to 481 s each on 16 vCPUs (AMD EPYC, Intel Xeon).", "melt and quench of the insulator on the channel with PET-MAD, 10 runs (278 atoms): 1,093 to 1,462 s each on 16 vCPUs (AMD EPYC).", "r²SCAN relaxation of the stack in the DFT code, 10 runs (374 atoms): 188 to 637 s each on 16 vCPUs (AMD EPYC, Intel Xeon)."]}